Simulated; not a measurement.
{"property": "capture of carriers at a defect's level", "host": "silicon", "formula": "Si", "space_group": "Fd-3m", "defect": "B on a site of Si next to Ga on a site of Si", "symbol": "B_Si–Ga_Si", "level": "(0/-1)", "series": ["Capture at the levels of B_Si–Ga_Si in silicon", "Capture at the (0/-1) level of B_Si in silicon, alone and with a neighbouring defect", "Capture at the (0/-1) level of Ga_Si in silicon, alone and with a neighbouring defect"], "method": "Every value is calculated by DFT, and not measured, in our plane-wave PAW DFT code. Each is under its method's name: the screened hybrid HSE06; DD-r²SCAN, which is r²SCAN with a share of 1/ε∞ = 0.089 of unscreened exact exchange; the middle-range hybrid HISS; or plain r²SCAN, whose gap is too narrow. The cell has 216 sites, on r²SCAN's lattice, with a shifted 2×2×2 k-mesh and smooth cutoffs centred on 300 eV (HSE06 and HISS) and 360 eV (DD-r²SCAN and r²SCAN). Each charge's start came from a search of many sites, shapes and spins in r²SCAN and HSE06, on an earlier build. HSE06 relaxed those starts. To find two states that a downhill path joins, one charge's structure is then given the other charge and relaxed. Each method relaxed both states at those spins, and followed each along the line through the minima, with closed shells kept unpolarised. Lower electronic states were searched for at both minima's structures, and not at the other points. The points take a looser SCF tolerance than the default, which moved a test's energy by under 0.2 meV. Where the carrier leaves its orbital on the defect, the difference of the two curves is extended as a straight line. Levels have Kumagai and Oba's correction (Phys. Rev. B 89, 195205), and count from that method's own band edges. Cross-sections follow Alkauskas, Yan and Van de Walle (Phys. Rev. B 90, 075202), on each method's anharmonic curves. All take HSE06's electron–phonon coupling with the bands within 26 meV of the edge, uncorrected for the cell's charge, and a point charge's Sommerfeld factor at HSE06's harmonic mean mass. That analysis is by our own code. There is no spin–orbit coupling, dispersion term, vibrational entropy or narrowing of the gap by vibrations.", "lab_check": {"result": "This kind missed most of the marks that were set before it was compared with measurements. Only its levels passed. The figures are HSE06's, mostly for Si, Ge and GaN, and no gate oxide or silicon nitride was checked.", "levels": "Passed in HSE06 and DD-r²SCAN, and missed in the other two. 55 of 57 were found, and missed by 0.13 eV on average (10% of the gap), and by up to 0.67. DD-r²SCAN's missed by 0.13, HISS's by 0.18 and r²SCAN's by 0.28. Differences within a host missed by 0.14 eV, which is 90% of their mean size, though those over 0.2 eV had the right sign in 93% of pairs. The only three in oxides (Ga₂O₃ and ZnO) were all about 0.4 eV too shallow (34 to 71% of their depth). HSE06's gaps of GaN and AlN are 8% too narrow, and the other hybrids' 5 to 16% too wide. Oxides' gaps may be further off.", "relaxation_energies": "Missed. 20 were too large by 0.17 eV on average (53% of the measured mean), as an offset and not a factor, and the other hybrids' were larger still. In GaN about 0.07 eV of that comes from how the measured ones are defined. Changes within a host were good to 28%, and those over 0.1 eV had the right sign in 96% of pairs. Ten phonon energies were 37% too low, largely as they leave out the ions beyond the cell.", "light": "Missed. All 16 energies were too low, by 0.45 eV on average (17%; DD-r²SCAN's missed by 12% and HISS's by 11%) and by up to 1.3 in ZnO, though changes over 0.2 eV within a host all had the right sign. Ten widths in GaN were within 11% on average, but their order was unreliable.", "cross_sections": "Missed badly. 30 of 44 got a value. The 16 that release under three times their relaxation energy were off by a median factor of 10, and by up to 10⁵. The other 14 were off by a median factor of about 6,000, and by up to 10¹⁰ or more, nearly all too low, as were all 7 at attractive centres.", "barriers": "Missed. The cross-sections' own had a value for only 11, which missed by 0.02 eV on average, or as much as their size. Of the 16 classical barriers on the curves, 8 were under 0.1 eV, and the rest were 0.12 to 2.3 eV. So a high barrier or a small cross-section here doesn't show that the real capture is slow."}, "known_error": "A random sample, of 69 levels of 25 defects, was repeated in HSE06 in a cell about twice as large, at one k-point. In gaps over 2 eV the levels moved by 0.3% of the gap on average, the relaxation energies by 1.5% of their mean and the barriers by 5% of theirs. In narrower gaps those were 1.3%, 7% and 27%, the last mostly in a few cases. Cross-sections typically moved under twofold, but at worst by over 10⁵ (in Ge). By the later, fuller set of those repeats, about one in nine distances between the minima, and one in seven Huang–Rhys factors, moved by 10% or more. Searching 26 crossings in all coordinates changed their barriers by about 20% of their mean, and lowered 5 by over 0.1 eV. In a small cell, VASP's HSE06 repeated 172 sums of the two relaxation energies to 0.3% of their mean in the wider gaps, and to 0.5% in the narrower. In one more it ended in another electronic state, and was 55% higher. A barrier that rests on an extended curve is rough. Searching 61 defects again, with three times the random moves, found a lower state at 7 of their 183 stable charges (4%).", "definitions": "Q is the mass-weighted distance along the straight line from the higher charge's minimum (x = 0) to the lower's (x = 1). A charge's relaxation energy is its energy at the other's structure above its own minimum. Its phonon energy is from the cell's curvature along Q about that minimum, and its Huang–Rhys factor counts the phonons in its relaxation. A barrier on the curves is the least classical energy at which the two states meet, with the carrier at its band's edge. Tunnelling or a crossing off the line can make a real activation energy far lower, and a repulsive centre's field adds to it. Marcus's is (released − λ)²/4λ, for the mean relaxation energy λ, where the two are within twofold. A capture is inverted if it releases more than the final charge's relaxation energy. Light's energies are vertical ones, between the level and that band's edge. They're given where they lie in the gap and both charges keep the carrier on the defect, and don't show that it glows. A width is at half height, for a Gaussian. It takes one vibration along the line for all those in the cell, and so is narrower than they would give wherever soft and stiff ones both take part. A cross-section is for direct capture by many phonons alone, into one final structure, and is the coefficient over √(3kT/m), with the density-of-states mass. It leaves out capture through excited or hydrogen-like states, other vibrations, Auger capture and light, so a real one can be far larger. The carrier is taken to be in its band, though many oxides trap holes by themselves. A host's atom between the sites, with an empty site beside it, has sometimes just swung aside by about 1 Å, with its bonds whole. A small v is a vacancy.", "notes_with_values_in_HSE06_unless_they_name_another_method": ["Some of these results are doubtful; see the notes after them."], "band_gap_eV": {"HSE06": 1.14, "DD-r²SCAN": 1.15, "HISS": 1.42, "r²SCAN": 0.77}, "level_above_valence_band_eV": {"HSE06": 0.23, "DD-r²SCAN": 0.17, "HISS": 0.46}, "distance_between_the_minima_u½Å": {"HSE06": 4.04, "DD-r²SCAN": 3.78, "HISS": 4.21}, "longest_move_of_an_atom_Å": {"HSE06": 0.45, "DD-r²SCAN": 0.42, "HISS": 0.47}, "states": [{"charge": 0, "net_spin_μB": 0, "structure_in_HSE06": "One B lies 0.49 Å from a 4-fold site of Si, with 3 Si at 2.04 Å. One Ga lies on a 4-fold site of Si, with 3 Si at 2.37 Å. Those two atoms are 3.08 Å apart.", "relaxation_is_a_rough_one_from_an_extended_curve_in": "HSE06 and DD-r²SCAN", "relaxation_energy_eV": {"HSE06": 0.2, "DD-r²SCAN": 0.12, "HISS": 0.37}, "phonon_energy_meV": {"HSE06": 13, "DD-r²SCAN": 11, "HISS": 16}, "Huang_Rhys_factor": {"HSE06": 16.0, "DD-r²SCAN": 11.0, "HISS": 24.0}}, {"charge": -1, "net_spin_μB": 1, "structure_in_HSE06": "One B lies on a 4-fold site of Si, with 3 Si at 2.05 Å and 1 Ga at 2.35 Å. One Ga lies on a 4-fold site of Si, with 1 B at 2.35 Å and 3 Si at 2.42 Å. Those two atoms are 2.35 Å apart.", "relaxation_energy_eV": {"HSE06": 0.41, "DD-r²SCAN": 0.37, "HISS": 0.44}, "phonon_energy_meV": {"HSE06": 19, "DD-r²SCAN": 18, "HISS": 18}, "Huang_Rhys_factor": {"HSE06": 21.0, "DD-r²SCAN": 21.0, "HISS": 24.0}}], "electron_capture": {"reaction": "B_Si–Ga_Si(0) + e⁻ → B_Si–Ga_Si(-1)", "centre": "neutral", "energy_released_eV": {"HSE06": 0.91, "DD-r²SCAN": 0.97, "HISS": 0.96}, "barrier_rests_on_an_extended_curve_in": "HSE06 and DD-r²SCAN", "barrier_on_the_curves_eV": {"HSE06": "0.2 to 0.6, by where the extension begins", "DD-r²SCAN": "0.3 to 0.9, by where the extension begins", "HISS": "not found, as the level stops moving"}, "Marcus's_barrier_eV": {"HISS": 0.19}, "emitted_light_eV": {"HSE06": 0.5, "DD-r²SCAN": 0.6, "HISS": 0.52}, "its_width_at_0_K_eV": {"HSE06": 0.16, "DD-r²SCAN": 0.16, "HISS": 0.15}, "absorbed_light_that_frees_the_carrier_eV": {"HISS": 1.33}, "no_cross_section": "The curves give none."}, "hole_capture": {"reaction": "B_Si–Ga_Si(-1) + h⁺ → B_Si–Ga_Si(0)", "centre": "attractive", "energy_released_eV": {"HSE06": 0.23, "DD-r²SCAN": 0.17, "HISS": 0.46}, "barrier_rests_on_an_extended_curve_in": "HSE06, DD-r²SCAN and HISS", "barrier_on_the_curves_eV": {"HSE06": 0.0, "DD-r²SCAN": 0.01, "HISS": 0.02}, "Marcus's_barrier_eV": {"HISS": 0.0}, "emitted_light_eV": {"HISS": 0.09}, "absorbed_light_that_frees_the_carrier_eV": {"HSE06": 0.64, "DD-r²SCAN": 0.55, "HISS": 0.9}, "doubts_on_the_cross_section": "A value over 7.5e-14 cm² passes what s-wave scattering allows at 300 K, so it only shows that the capture is very fast.", "direct_multiphonon_cross_section_at_300_K_cm²": {"HSE06": 1.5e-12, "DD-r²SCAN": 1.4e-12, "HISS": 9.2e-13}, "its_range_among_the_hybrids_in_decades": 0.2, "in_HSE06": {"coupling_eV_per_u½Å": 0.029, "coupling_taken_at": "B_Si–Ga_Si(0)", "Sommerfeld_factor_at_300_K": 6.9, "coefficient_at_300_K_cm³_per_s": 2.3e-05, "cross_section_cm²": {"150 K": 3.6e-12, "450 K": 8.6e-13}, "its_activation_energy_near_300_K_eV": -0.03}}, "agreement_between_methods": {"the_level_lies": {"in the gap's lower half": "HSE06, DD-r²SCAN and HISS"}, "the_electron's_capture_is": {"inverted": "HSE06, DD-r²SCAN and HISS"}, "the_hole's_capture_is": {"inverted": "HSE06, DD-r²SCAN and HISS"}, "range_of_λ_among_the_hybrids_as_percent_of_its_mean": 49}, "atoms_in_HSE06": {"orbital_that_takes_the_carrier": "By Löwdin's projections at x = 0.5 and one k-point, which can make like atoms differ, it has 26% on B1 (mostly p) and 15% on Ga1 (mostly p), and 13% on the half of the atoms that is furthest from the defect.", "bonds_and_near_distances_that_change_most_Å_from_0_to_-1": ["B1–Ga1 3.082 → 2.352", "Si4–Ga1 2.373 → 2.422", "Si6–Ga1 2.373 → 2.422", "Si5–Ga1 2.373 → 2.422", "Si1–B1 2.038 → 2.048", "Si3–B1 2.038 → 2.048"], "columns": "atom | place at x = 0, in Å from the defect's middle | move to x = 1, in Å | moments at x = 0 and 1, in μB", "nearest_atoms": ["B1 | -0.89 0.89 0.89 | 0.16 -0.16 -0.16 | 0.00 0.20", "Ga1 | 0.89 -0.89 -0.89 | -0.26 0.26 0.26 | 0.00 0.15", "Si1 | 0.63 1.85 1.85 | -0.01 -0.03 -0.03 | 0.00 0.03", "Si2 | -1.85 -0.63 1.85 | 0.03 0.01 -0.03 | 0.00 0.03", "Si3 | -1.85 1.85 -0.63 | 0.03 -0.03 0.01 | 0.00 0.03", "Si4 | 2.14 0.70 -2.14 | -0.05 -0.05 0.05 | 0.00 0.02", "Si5 | -0.70 -2.14 -2.14 | 0.05 0.05 0.05 | 0.00 0.02", "Si6 | 2.14 -2.14 0.70 | -0.05 0.05 -0.05 | 0.00 0.02"]}, "curves_in_HSE06": {"columns": "x | Q in u½Å | the cell's energy in eV above its own minimum, of B_Si–Ga_Si(0) | of B_Si–Ga_Si(-1). Brackets mark a point that the curve leaves out, as one charge's electrons are changing their state there or before it, and a dash one that wasn't obtained.", "points": ["-2.23 | -9.04 | 2.595 | –", "-1.70 | -6.86 | 1.413 | (2.238)", "-1.19 | -4.80 | 0.637 | (1.480)", "-0.67 | -2.71 | 0.179 | (0.932)", "0.00 | 0.00 | 0.000 | 0.411", "0.25 | 1.01 | 0.017 | 0.258", "0.50 | 2.02 | 0.058 | 0.130", "0.75 | 3.03 | 0.111 | 0.038", "1.00 | 4.04 | (0.169) | 0.000", "1.50 | 6.07 | (0.404) | 0.242", "1.77 | 7.14 | – | 0.875", "1.88 | 7.60 | – | 1.439", "2.03 | 8.22 | – | 2.672"]}, "host_crystal": {"primitive_cell_Å": ["0.0000 2.7221 -2.7221", "-2.7221 -2.7221 0.0000", "0.0000 2.7221 2.7221"], "supercell_matrix": [[-3, -6, -3], [-3, 0, 3], [-3, 0, -3]], "nearest_image_Å": 16.3, "means_over_directions_in_HSE06": {"optical_permittivity": 11.22, "static_permittivity": 11.2}, "masses_of_one_band_and_valley_in_HSE06": {"electron": {"density_of_states": 0.32, "harmonic_mean": 0.26}, "hole": {"density_of_states": 0.57, "harmonic_mean": 0.22}}}, "notes_on_the_results": {"notes_with_values_in_HSE06_unless_they_name_another_method": ["In the search for starts B_Si–Ga_Si(0) had another spin within 0.1 eV, so its spin is undecided.", "In HSE06 and DD-r²SCAN the range of the electron's barrier includes an extension from a point at which two orbitals seem to mix, which tends to be too high.", "In HISS the level stops moving along the line before it reaches the conduction band. An excited state, which an extended curve may follow, or other motions could still take it there, so this doesn't show that electrons are captured slowly.", "In r²SCAN a carrier spread over the cell on relaxing, so there are no values."]}, "run_times": ["HSE06 relaxation and search for lower electronic states in our DFT code, 3 runs (216 atoms): 30 to 42 s each on one H100.", "HSE06 in our DFT code: both charges' relaxations, the points of both curves, and the searches for lower electronic states (216 atoms): 311 s on one H100.", "HSE06 relaxation of the perfect supercell, and band edges in the primitive cell, in our DFT code (216 atoms): 23 s on one H200.", "HSE06 electron–phonon couplings with the band edges in our DFT code (216 atoms): 262 s on one H100.", "DD-r²SCAN in our DFT code: both charges' relaxations, the points of both curves, and the searches for lower electronic states (216 atoms): 501 s on one H100.", "DD-r²SCAN relaxation of the perfect supercell, and band edges in the primitive cell, in our DFT code (216 atoms): 19 s on one H200.", "HISS in our DFT code: both charges' relaxations, the points of both curves, and the searches for lower electronic states (216 atoms): 314 s on one H100.", "HISS relaxation of the perfect supercell, and band edges in the primitive cell, in our DFT code (216 atoms): 29 s on one H100.", "r²SCAN in our DFT code: both charges' relaxations, the points of both curves, and the searches for lower electronic states (216 atoms): 2,792 s on 32 vCPUs (AMD EPYC 9755).", "r²SCAN relaxation of the perfect supercell, and band edges in the primitive cell, in our DFT code (216 atoms): 34 s on 32 vCPUs (AMD EPYC)."]}